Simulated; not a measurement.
{"formula": "YPO4", "space_group": "I4_1/amd", "property": "the optical frequencies, with the atoms that move in each", "method": {"name": "lattice dynamics at Γ, starting from the crystal as relaxed in MS2", "program": "VASP 6.6.1", "run_in": "MS2", "as_run": ["VASP calculated the vibrations at Γ from displacements in MS2, for the relaxed crystal."], "in_general": "The harmonic frequencies at the zone centre of the primitive cell are calculated in the ground state's own method and magnetic order, for a metal or an insulator. They leave out the longitudinal shift, anharmonicity and the rest of the zone, so they can't show that a crystal is stable. Against 15 or more crystals' measurements, r²SCAN's and HSE06's highest frequency was typically 2 or 3% off, more if soft. Our DFT code gives the force constants, or VASP the forces on displaced atoms, from which our own scripts take them. The scripts impose the crystal's symmetry and the acoustic sum rule, and find the modes."}, "notes": ["VASP calculated the vibrations at Γ from displacements in MS2, for the relaxed crystal."], "structure": {"origin_choice": 2, "cell": {"a": 6.905, "c": 6.012}, "sites": [["Y", "4a", 0, 0.75, 0.125], ["P", "4b", 0, 0.25, 0.375], ["O", "16h", 0, 0.0755, 0.2153]], "relaxed_in": "MS2", "starting_structure": "a measured one from the Crystallography Open Database"}, "values": {"lowest_optical_vibration_at_Γ_in_cm⁻¹": 113, "highest_vibration_at_Γ_without_the_longitudinal_shift_in_cm⁻¹": 1052}, "notes_on_the_results": {"notes": ["Optical vibrations at Γ in cm⁻¹, each with the element that has the largest share of its kinetic energy: 113 (100% O), 150 (×2, 52% O), 180 (83% Y), 204 (×2, 59% Y), 215 (×2, 47% Y), 226 (100% O), 288 (×2, 70% O), 299 (49% Y), 308 (60% O), 321 (100% O), 332 (×2, 93% O), 405 (100% O), 477 (100% O), 507 (×2, 72% O), 545 (100% O), 565 (×2, 78% O), 622 (65% O), 643 (70% O), 974 (100% O), 984 (×2, 59% O), 987 (100% O), 1015 (×2, 59% O), 1050 (60% O), 1052 (55% O). In a polar crystal these are the transverse frequencies.", "Each element's frequency in cm⁻¹, if one of its atoms moved in every primitive cell, all in step, with the other atoms held, as a root mean square over sites and directions: Y 203, P 730 and O 589. The root mean square of all the frequencies at Γ, with the three acoustic ones as zero, is 572 cm⁻¹."]}, "run_times": {"this_calculation": ["VASP, MS2 forces in one displaced cell for Γ phonons, 8 runs (12 atoms, 4×4×4 k-mesh): 56 to 75 s each on 16 vCPUs, summing to 8.8 min."]}}